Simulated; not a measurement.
{"formula": "Ta3V2W", "space_group": "Cmmm", "property": "relaxed structure and formation energy", "method": {"name": "r²SCAN", "program": "dft", "known_error": "On magnetic metals in our tests, it missed measured formation enthalpies by 0.08 eV per atom and volumes by 2% on average. Its competing phases and elements may have used any of our builds. Put on one zero, their energies agreed within 0.13 meV per atom in nine of ten, but about one magnetic run in fifty ended in another state."}, "notes": ["A learned potential took the relaxation's first steps, and DFT finished it. No distortion of lower symmetry was looked for, except any that an order of spins or orbitals brings, so the crystal may be unstable against one.", "The values with spin–orbit coupling rest on a further run, with no atom moved and the spins started along c. All the others leave it out.", "The hull is built from a list of measured and predicted phases of these elements, in the same method. Most of those were relaxed by a learned potential and then loosely by DFT, which in a few left the potential's cell as it was.", "In our tests the cohesive energies of 22 transition metals missed by 0.4 eV per atom on average, and a compound carries its elements' errors in proportion.", "The states at the Fermi level are averaged over about 0.1 eV.", "A label such as Ta1 counts that element's sites, in the structure's order.", "The formation energy is relative to bcc Ta, bcc V and bcc W.", "Our list of phases has no other structure of this formula, so none was compared.", "A non-collinear magnetic order, of which none was calculated, may be lower.", "r²SCAN can give a metal moments that are too large, or that the real one lacks, and can choose the wrong order.", "r²SCAN's large moments on V made several metals' volumes over 5% too large in our tests."], "values": {"formation_energy_eV_per_atom": -0.041, "energy_above_hull_meV_per_atom": 88, "cohesive_energy_eV_per_atom": 6.9, "band_gap_eV": 0.0, "states_at_fermi_level_per_eV_per_atom": 0.87, "unenhanced_sommerfeld_coefficient_mJ_per_K2_per_mol_of_atoms": 2.05, "density_g_per_cm3": 14.02, "volume_Å3_per_atom": 16.36, "magnetic_order": "antiferromagnetic", "kind_of_order_is_decided_in_this_method": true, "net_moment_μB_per_formula_unit": 0.0, "formation_energy_with_spin_orbit_eV_per_atom": -0.044, "band_gap_with_spin_orbit_eV": 0.0, "states_at_fermi_level_with_spin_orbit_per_eV_per_atom": 0.88, "dimensions_of_bonding": 3, "is_polar": false, "nearest_neighbours_Å": {"Ta–W": 2.75, "Ta–V": 2.76}, "neighbours": {"Ta1": "2 W at 2.75 Å, 6 V (2 at 2.76, 2 at 2.77 and 2 at 2.78 Å) and 6 Ta (1 at 3.19, 1 at 3.20 and 4 at 3.21 Å)", "Ta2": "5 V (3 at 2.76, 1 at 2.78 and 1 at 2.79 Å), 3 W (2 at 2.77 and 1 at 2.79 Å) and 6 Ta at 3.18 to 3.21 Å", "V1": "8 Ta (4 at 2.77 and 4 at 2.78 Å) and 6 V (2 at 3.19 and 4 at 3.21 Å)", "V2": "8 Ta (4 at 2.76 and 4 at 2.79 Å), 4 W at 3.18 Å and 2 V at 3.19 Å", "V3": "8 Ta (6 at 2.76 and 2 at 2.78 Å), 4 V (2 at 3.19 and 2 at 3.21 Å) and 2 W at 3.19 Å", "W": "8 Ta (2 at 2.75, 4 at 2.77 and 2 at 2.79 Å), 4 V (2 at 3.18 and 2 at 3.19 Å) and 2 W at 3.24 Å"}, "lowest_mixture_of_other_formulas": [{"formula": "Ta2V3W", "space_group": "R-3m", "share_of_atoms": 0.667, "formation_energy_eV_per_atom": -0.171, "structure_is_from": "Alexandria"}, {"formula": "Ta3W", "space_group": "Immm", "share_of_atoms": 0.222, "formation_energy_eV_per_atom": -0.064, "structure_is_from": "Alexandria"}, {"formula": "Ta", "space_group": "P-42_1m", "share_of_atoms": 0.111, "formation_energy_eV_per_atom": -0.01, "lies_below_the_elements_reference": true, "structure_is_from": "the Materials Project"}], "energy_above_that_mixture_meV_per_atom": 88}, "structure": {"cell": {"a": 4.515, "b": 13.612, "c": 6.388}, "sites": [["Ta", "4k", 0, 0, 0.2501], ["Ta", "8n", 0, 0.3325, 0.2493], ["V", "2b", 0.5, 0, 0], ["V", "2c", 0.5, 0, 0.5], ["V", "4i", 0, 0.1671, 0], ["W", "4j", 0, 0.1645, 0.5]], "relaxed_in": "r²SCAN", "before_relaxation": {"source": "a calculated one from the Alexandria database", "space_group": "Cmmm", "cell": {"a": 4.524, "b": 13.569, "c": 6.393}, "sites": [["Ta", "4k", 0, 0, 0.2478], ["Ta", "8n", 0, 0.334, 0.2468], ["V", "2b", 0.5, 0, 0], ["V", "2c", 0.5, 0, 0.5], ["V", "4i", 0, 0.1664, 0], ["W", "4j", 0, 0.165, 0.5]]}}, "run_times": {"relaxation_and_ground_state": ["The learned potential PET-OMat, first guess at the structure, which DFT may not use (12 atoms): 10 s on 4 vCPUs (AMD EPYC).", "r²SCAN single point, 2 runs (12 atoms, spin-polarised): 3.0 min (48 k-points) and 8.1 min (160 k-points, light settings) on 4 vCPUs (AMD EPYC).", "r²SCAN single point (24 atoms, 96 k-points, spin-polarised, light settings): 48 s on 16 vCPUs (AMD EPYC).", "r²SCAN relaxation, 8 runs (spin-polarised): from 14 s (12 atoms, 192 k-points, 5 steps) to 51 s (24 atoms, 216 k-points, 4 steps) on 16 vCPUs (AMD EPYC), summing to 4.8 min.", "r²SCAN single point, 7 runs (12 atoms, light settings): from 12 s (160 k-points) to 30 s (160 k-points, spin-polarised) on 4 vCPUs, summing to 2.5 min.", "r²SCAN single point, 18 runs (spin-polarised): from 16 s to 63 s (both of those: 24 atoms, 80 k-points, light settings) on 16 vCPUs, summing to 10 min.", "r²SCAN single point with band energies (24 atoms, 216 k-points, bands at 131 k-points, spin-polarised): 2.5 min on 16 vCPUs (AMD EPYC).", "r²SCAN single point with density of states (24 atoms, 81 k-points, 648-point k-mesh for the density of states, spin-polarised): 71 s on 16 vCPUs (AMD EPYC).", "r²SCAN+SOC single point with density of states (24 atoms, 81 k-points, 648-point k-mesh for the density of states): 3.4 min on 16 vCPUs (AMD EPYC).", "Together these used 7.0 vCPU-hours."]}}